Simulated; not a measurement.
{"formula": "LaPaN2Te", "space_group": "I4mm", "property": "lattice thermal conductivity", "of": {"temperature_K": 600}, "method": {"name": "the phonons' Boltzmann equation with three-phonon, four-phonon and isotope scattering, and wave-like tunnelling between branches, on forces from r²SCAN", "program": "The DFT code, phono3py 4.13 and FourPhonon 1.3, with our own scripts for the force constants", "known_error": "In our test of r²SCAN near 300 K on 44 crystals that are bonded in three dimensions, it lay typically 13% above single crystals' measured values and 50% above polycrystals', and one in ten was off by a factor of 2."}, "notes": ["The crystal is taken as perfectly ordered, and any mixing of its elements on one kind of site, as in a solid solution, would usually lower the conductivity, and greatly if their masses differ widely.", "The conductivity is a mean over directions, for the perfect lattice as it is at 0 K, whether or not that survives to this temperature.", "The force constants were fitted to the forces in 138 randomly displaced supercells, with Born charges found by perturbation theory with r²SCAN.", "The strongest bonds set the cubic forces' share, which says little of a loosely held atom.", "The carriers' medians are weighted by the heat that each mode carries, and that of the free path needn't be the product of the other two. These medians follow whichever modes still carry the heat, so more scattering can raise them.", "The carriers' speed along a direction is only its part that way, and the figures that name no direction are of the mean.", "Branches are counted from the lowest at each wavevector.", "The phonons' mesh has 2,890 wavevectors, and a listed mode's share of the heat is that of all its equivalent wavevectors together. The modes nearest Γ also stand for the longer waves that the mesh misses, so their shares, and those of the lowest frequencies, depend on the mesh. The four-phonon rates are sampled at random, so the lifetime and share of a mode that is scattered mostly that way can be far off.", "Tunnelling between branches is in the conductivity, and is left out of the shares of the heat and of the medians.", "Pa is taken as one isotope, and the defects that radioactive decay leaves in a real crystal, which lower its conductivity, are left out.", "Wavevectors q are in the reciprocal axes of the conventional cell.", "The vibrations are calculated without spin–orbit coupling, which can shift them with such heavy atoms.", "The remaining notes are on the crystal's structure and ground state.", "Few compounds of Pa have been made, so a missing competing phase is likelier than usual.", "The gap in r²SCAN is typically 20 to 30% too narrow, by our tests.", "With spin–orbit coupling a gap in r²SCAN is usually too narrow, so it needn't be nearer the real one than the gap without."], "caution": "Some of these results are doubtful; see the notes after them.", "values": {"conductivity_W_per_m_K": 3.8, "conductivity_by_axis_W_per_m_K": {"a": 5.2, "b": 5.2, "c": 1.0}, "isotopically_pure_conductivity_W_per_m_K": 3.8, "conductivity_in_100_nm_grains_W_per_m_K": 3.3, "conductivity_by_axis_within_one_100_nm_grain_W_per_m_K": {"a": 4.6, "b": 4.6, "c": 0.82}, "frequency_below_which_heat_is_carried_in_100_nm_grains_cm-1": {"50%": 88, "90%": 436}, "percent_of_heat_by_the_lowest_three_branches_in_100_nm_grains": 46, "lattice_thermal_diffusivity_mm2_per_s": 2.0, "isochoric_heat_capacity_MJ_per_m3_K": 1.87, "heat_carriers": {"median_free_path_nm": 6.3, "median_speed_km_per_s": 2.4, "median_lifetime_ps": 3.5, "percent_of_heat_capacity_that_carries_half_the_heat": 9.0}, "heat_carriers_along_the_best_direction": {"median_speed_km_per_s": 1.9, "median_lifetime_ps": 3.3, "percent_of_heat_capacity_that_carries_half_the_heat": 6.1}, "heat_carriers_along_the_worst_direction": {"median_speed_km_per_s": 1.8, "median_lifetime_ps": 9.1, "percent_of_heat_capacity_that_carries_half_the_heat": 0.33}, "frequency_below_which_heat_is_carried_cm-1": {"50%": 79, "90%": 428}, "percent_of_heat_by_frequency_cm-1": {"0 to 50": 26, "50 to 100": 33, "100 to 150": 12, "150 to 200": 3, "200 to 250": 0, "250 to 300": 0, "300 to 350": 2, "350 to 400": 9, "400 to 450": 8, "450 to 500": 3, "over 500": 4}, "percent_of_heat_by_branch": {"1": 13, "2": 24, "3": 15, "4": 6, "5": 5, "6": 5, "7 to 15": 33}, "modes_that_carry_the_most_heat": [{"branch": 3, "at": "q = (1/17, 0, 0)", "equivalent_wavevectors": 4, "frequency_cm-1": 24, "speed_km_per_s": 4.8, "lifetime_ps": 30, "percent_of_heat": 2.1}, {"branch": 2, "at": "q = (1/17, 1/17, 0)", "equivalent_wavevectors": 4, "frequency_cm-1": 21, "speed_km_per_s": 3.0, "lifetime_ps": 64, "percent_of_heat": 1.5}, {"branch": 2, "at": "q = (1/17, 0, 1/5)", "equivalent_wavevectors": 8, "frequency_cm-1": 17, "speed_km_per_s": 2.6, "lifetime_ps": 36, "percent_of_heat": 1.3}, {"branch": 2, "at": "q = (1/17, 0, 0)", "equivalent_wavevectors": 4, "frequency_cm-1": 15, "speed_km_per_s": 3.0, "lifetime_ps": 44, "percent_of_heat": 1.2}, {"branch": 3, "at": "q = (1/17, 0, 1/5)", "equivalent_wavevectors": 8, "frequency_cm-1": 27, "speed_km_per_s": 4.2, "lifetime_ps": 10, "percent_of_heat": 0.9}, {"branch": 3, "at": "q = (2/17, 0, 1/5)", "equivalent_wavevectors": 8, "frequency_cm-1": 48, "speed_km_per_s": 4.2, "lifetime_ps": 12, "percent_of_heat": 0.8}, {"branch": 3, "at": "q = (2/17, 1/17, 1/5)", "equivalent_wavevectors": 16, "frequency_cm-1": 51, "speed_km_per_s": 3.7, "lifetime_ps": 7.3, "percent_of_heat": 0.8}, {"branch": 2, "at": "q = (2/17, 1/17, 0)", "equivalent_wavevectors": 8, "frequency_cm-1": 33, "speed_km_per_s": 2.8, "lifetime_ps": 22, "percent_of_heat": 0.7}], "heat_capacity_weighted_anharmonic_linewidth_percent_of_frequency": 3.0, "cubic_forces_at_classical_thermal_displacements_percent_of_harmonic": 18, "four_phonon_percent_of_heat_carrying_phonons_scattering": 17, "tunnelling_percent_of_conductivity": 4}, "structure": {"cell": {"a": 4.026, "c": 13.046}, "sites": [["La", "2a", 0, 0, 0], ["Pa", "2a", 0, 0, 0.3239], ["N", "4b", 0, 0.5, 0.3941], ["Te", "2a", 0, 0, 0.6626]], "relaxed_in": "r²SCAN", "starting_structure": "a calculated one from the Alexandria database"}, "ground_state": {"method": "r²SCAN", "program": "dft", "energy_above_hull_meV_per_atom": 0, "magnetic_order": "none"}, "notes_on_the_results": {"notes": ["The conductivity would be 32% higher without four-phonon scattering, and 9% lower in the relaxation-time approximation.", "Our own correction for the longest sound waves, which phono3py's mesh samples poorly, gives 4% of the conductivity.", "The grains' walls are taken to scatter every phonon. The conductivity in grains includes 0.16 W/(m K) of tunnelling, which was calculated again with the walls' scattering added to the modes' widths. The values by axis within one grain include tunnelling.", "Tunnelling isn't calculated again for the mean values without four-phonon scattering and with one isotope of each element, but is held at 0.16 W/(m K).", "By the fitted force constants, the lowest optical mode at Γ is 66 cm⁻¹, moving the atoms mostly perpendicular to c, with 73% of its kinetic energy on Te and 24% on Pa; and the lowest mode of the waves that double the cell, at the zone-boundary point q = (0, 0, 1), is 24 cm⁻¹, moving the atoms mostly perpendicular to c, with 60% of its kinetic energy on Pa and 29% on La. Under 40 cm⁻¹ the fit can be off by tens of cm⁻¹, and can hide a weak instability. A mode can be low because its atoms are heavy, so these shares needn't show which atom is held most loosely.", "A separate calculation of its harmonic spectrum, by frozen waves, found no imaginary mode at its own wavevectors."]}, "run_times": {"this_property": ["Drawing of randomly displaced supercells: 1 s on 4 vCPUs (AMD EPYC).", "r²SCAN single point, 138 runs: from 16 s (20 atoms, 12 k-points) to 56 s (30 atoms, 12 k-points) on 4 vCPUs (Intel Xeon), summing to 67 min.", "r²SCAN single point, 4 runs (30 atoms): from 16 s to 28 s (both of those: 3×3×3 k-mesh) on 16 vCPUs (Intel Xeon), summing to 90 s.", "r²SCAN DFPT permittivity and Born charges with their ground state (5 atoms, 243 k-points, 864-point k-mesh for the field's response in a reduced basis, 2,048-point k-mesh for the sum of the electric susceptibility): 5.3 min on 4 vCPUs (Intel Xeon).", "phono3py and FourPhonon, phonon Boltzmann transport with three-phonon scattering and randomly sampled four-phonon processes, after a fit of force constants to given forces (5 atoms, 2,890 three-phonon q-points): 2.1 min on 16 vCPUs (AMD EPYC).", "Together these used 5.8 vCPU-hours."]}}